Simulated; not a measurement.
{"title": "SiH₂Cl₂(g) → SiHCl₂* + H*, at the two atoms of one dimer (bare Si and bare Si) on otherwise Cl-covered Si(001)-2×1", "sort": "dissociative adsorption", "process": "epitaxy on Si from the vapour, or its doping, pretreatment or contamination", "equation": "SiH₂Cl₂(g) → SiHCl₂* + H*", "surface": "Cl-covered Si(001)-2×1: rows of dimers, eight to a cell. Each dangling bond bears Cl, except at the reacting site. The site is the two atoms of one dimer (Si and Si), which are bare. What it costs to uncover a site isn't counted. In the equation, * marks a group on the surface.", "molecules": ["dichlorosilane"], "series": [{"series": "dissociative adsorption, as the cover of the other sites changes (reaction: SiH₂Cl₂(g) → SiHCl₂* + H*; crystal: Si; face: (001)-2×1; at the two atoms of one dimer (bare Si and bare Si))", "what_changes": "the cover of the other sites", "here": "Cl"}, {"series": "dissociative adsorption, as the reaction changes (crystal: Si; face: (001)-2×1; cover of the other sites: Cl; at the two atoms of one dimer (bare Si and bare Si))", "what_changes": "the reaction", "here": "SiH₂Cl₂(g) → SiHCl₂* + H*"}, {"series": "dissociative adsorption, as the crystal changes (reaction: SiH₂Cl₂(g) → SiHCl₂* + H*; face: (001)-2×1; cover of the other sites: Cl; site: the two atoms of one dimer)", "what_changes": "the crystal", "here": "Si, at the two atoms of one dimer (bare Si and bare Si)"}], "method": {"slab": "The slab has 7 atomic layers, and was built at the bulk's r²SCAN+rVV10 lattice constants. Its lowest two layers are held, as is the underside's ending of H. The top's reconstruction and cover were chosen, and weren't tested against others. For this record DFT relaxed all but the 64 held atoms of the slab's 158 (Si₁₁₂H₃₂Cl₁₄), in a periodic cell of 15.37 by 15.37 Å at 90° (2.36 nm²) that is 27.5 Å high.", "dft": "Plane-wave PAW DFT in our DFT code, with a cutoff of 510 eV (around which the plane waves fade out), the single k-point (0.25, 0.25), Gaussian smearing of 0.02 eV and a dipole correction. Each gas is one molecule in a box, at the same cutoff. Structures were converged on r²SCAN+rVV10's own forces, to 0.03 eV/Å unless a doubt says otherwise, by our optimiser, in which a learned potential only chooses the next point. Each energy is then a single point with a search for lower electronic states, magnetic ones included. The values in HSE06-D3(BJ), rev-vdW-DF2 and RPBE are such single points on r²SCAN+rVV10's structures, and not those methods' own minima or saddles. RPBE has no dispersion term, so can put a state that dispersion binds, as it does a large adsorbed molecule, far too high.", "search": "Paths were searched with the potential PET-MAD (PET-MAD-S 1.6, learned from r²SCAN without spin), with D3(BJ) added. From 2 choices of reacting atoms it relaxed 98 poses with the bonds half made, tried to climb from 7 of them to saddles, and drove the bonds from 26 other starts, and found 8 paths, repeats included. 2 of the lowest paths were then tried in DFT. The record gives one that runs downhill from the gas if there is one, and otherwise the lowest, preferring those without side reactions. Each saddle has a negative curvature in DFT, and was followed down on both sides. A lower path, or another reaction altogether, may exist. Any barrier between the gas and the path's start wasn't searched for in DFT.", "clusters": "A value “on a cluster” is the slab's in HSE06-D3(BJ), plus the named method's less HSE06-D3(BJ)'s on H14Cl2Si10, which is cut from each structure around the reacting atoms, with H on its 12 cut bonds. A gas is its own cluster. Those runs are our DFT code's, all-electron and scalar-relativistic, with the functionals in x2c-TZVPPall with added diffuse functions, and with no counterpoise correction. CCSD(T) is on restricted Hartree–Fock orbitals, with a frozen core and frozen natural orbitals, in x2c-TZVPPall, and MP2 adds the step to x2c-QZVPPall with diffuse functions, without extrapolating. Whatever the cluster leaves out, such as most of a molecule's binding by dispersion, stays the hybrid's. As a test of the cut, the change from r²SCAN+rVV10 to HSE06-D3(BJ) in the barrier differs by 0.02 eV between cluster and slab, or 6% of that value.", "zero_point_terms": "They are harmonic, from the vibrations of 11 atoms at and around the reacting bonds, with all the others held. Each is for r²SCAN+rVV10's own states, and needn't suit a method whose value is between others.", "warnings": "The optimiser's points go through the program's interface for dynamics, which can warn of a trajectory's energy whenever the search jumps to an unrelated structure. A real change of electronic state at a given structure shows against its single point, and is then listed as a doubt."}, "known_errors": ["This sort of step missed our check against measurements. Against 3 measured activation energies of hydrides' and HCl's sticking on Si(001) and Ge(001), with zero-point terms added and the lowest of our mechanisms for each, r²SCAN+rVV10 was off by 0.33 eV on average (98% of their mean size), and too low in each. On the same structures the error was 0.26 eV (77%) in HSE06-D3(BJ), 0.21 eV (62%) in rev-vdW-DF2, 0.19 eV (57%) in RPBE. An apparent activation energy of sticking is only a rough measure of the saddle's energy from the gas.", "In 94 random steps of this kind, a second search with two to four times the tries found a path more than 0.1 eV lower, or one with no barrier, in 6, where barriers averaged 1.0 eV. Six slower ones hadn't ended, and neither search can find a mechanism that wasn't among its routes.", "On our structures, mostly of non-metals, VASP's single points repeated 133 of r²SCAN+rVV10's barriers to 0.008 eV on average (1% of their mean size), and 159 reaction energies to 0.012 eV (1%). A finer k-mesh moved such values by under 0.01 eV on average (under 1%), and by 0.17 eV at most.", "Energies are electronic ones, extrapolated to no smearing, with no zero-point, thermal or entropy terms and no spin–orbit coupling. They hold for this slab and coverage, and the slab's size wasn't varied for this case."], "reacting_bonds": {"site_and_mechanism": "SiHCl₂ goes to a surface Si atom and H to the other", "bonds_to_form": ["Si159–Si12", "H162–Si11"], "bonds_to_break": ["Si159–H162"]}, "outcome": "One saddle was found on the path.", "values": [{"quantity": "barrier", "definition": "The energy of the saddle less that of the adsorbed complex. The path itself starts 0.13 eV above the latter, and no barrier between those two was calculated.", "eV": {"r²SCAN+rVV10": 0.34, "CCSD(T) on a cluster": 0.52, "HSE06-D3(BJ)": 0.38, "rev-vdW-DF2": 0.43, "RPBE": 0.48, "ωB97M-V on a cluster": 0.57}, "agreement": "The slab's 3 methods with dispersion span 0.09 eV, or 26% of r²SCAN+rVV10's value.", "zero_point_term_to_add_eV": {"r²SCAN+rVV10": -0.03}}, {"quantity": "saddle's energy from the gas", "definition": "The energy of the saddle less that of the reactants apart. It's negative where the saddle lies below the gas's level.", "eV": {"r²SCAN+rVV10": -0.3, "CCSD(T) on a cluster": -0.15, "HSE06-D3(BJ)": -0.44, "rev-vdW-DF2": -0.21, "RPBE": 0.54, "ωB97M-V on a cluster": -0.23}, "agreement": "The slab's 3 methods with dispersion agree on the sign, and span 0.23 eV, or 77% of r²SCAN+rVV10's value. RPBE, without dispersion, has the opposite sign to r²SCAN+rVV10.", "zero_point_term_to_add_eV": {"r²SCAN+rVV10": -0.01}}, {"quantity": "reverse barrier", "definition": "The energy of the saddle less that of the path's end.", "eV": {"r²SCAN+rVV10": 2.02, "CCSD(T) on a cluster": 2.17, "HSE06-D3(BJ)": 2.01, "rev-vdW-DF2": 1.88, "RPBE": 1.83, "ωB97M-V on a cluster": 2.13}, "agreement": "The slab's 3 methods with dispersion span 0.14 eV, or 7% of r²SCAN+rVV10's value.", "zero_point_term_to_add_eV": {"r²SCAN+rVV10": -0.04}}, {"quantity": "largest rise", "definition": "Each method's own largest rise from one state to a later one, between the reactants and the products, among the states that it calculated. In r²SCAN+rVV10 it's from the adsorbed complex to the saddle.", "eV": {"r²SCAN+rVV10": 0.34, "CCSD(T) on a cluster": 0.52, "HSE06-D3(BJ)": 0.38, "rev-vdW-DF2": 0.43, "RPBE": 0.54, "ωB97M-V on a cluster": 0.57}, "agreement": "The slab's 3 methods with dispersion span 0.09 eV, or 26% of r²SCAN+rVV10's value.", "zero_point_term_to_add_eV": {"r²SCAN+rVV10": -0.03}}, {"quantity": "adsorption energy", "definition": "The energy of the adsorbed complex less that of the reactants apart. It's negative where the gas binds, before it reacts. Only places near the reacting sites were searched.", "eV": {"r²SCAN+rVV10": -0.65, "CCSD(T) on a cluster": -0.67, "HSE06-D3(BJ)": -0.83, "rev-vdW-DF2": -0.64, "RPBE": 0.06, "ωB97M-V on a cluster": -0.8}, "agreement": "The slab's 3 methods with dispersion agree on the sign, and span 0.19 eV, or 29% of r²SCAN+rVV10's value. RPBE, without dispersion, has the opposite sign to r²SCAN+rVV10.", "zero_point_term_to_add_eV": {"r²SCAN+rVV10": 0.02}}, {"quantity": "reaction energy", "definition": "The energy of the path's end less that of the reactants apart. It's negative where the step releases energy. The product is the minimum in which this path ends, and may not be the lowest.", "eV": {"r²SCAN+rVV10": -2.33, "CCSD(T) on a cluster": -2.32, "HSE06-D3(BJ)": -2.45, "rev-vdW-DF2": -2.1, "RPBE": -1.29, "ωB97M-V on a cluster": -2.36}, "agreement": "The slab's 3 methods with dispersion agree on the sign, and span 0.35 eV, or 15% of r²SCAN+rVV10's value. RPBE, without dispersion, has the same sign as r²SCAN+rVV10.", "zero_point_term_to_add_eV": {"r²SCAN+rVV10": 0.03}}], "rate_constants": {"about": "log₁₀ of rates in s⁻¹ over one saddle at one site, by harmonic transition-state theory. Each takes its method's energies, and r²SCAN+rVV10's quantum vibrations of the atoms that the zero-point terms cover, with those under 50 cm⁻¹ raised to that. The spread is that of the methods with dispersion. It isn't the whole error, since tunnelling, other paths, anharmonic motion and the other atoms' entropy are left out. None is given where a barrier is too low for the theory, or from a molecule that the method binds by under 3kT. They haven't been checked against measurements, and aren't rates of growth or etching.", "tables": [{"of": "From the gas over the saddle. It's for a free site and an ideal gas at 1 Torr, and holds while adsorbed molecules mostly desorb again. None is given where they would mostly fill the site.", "rates": [{"celsius": 400, "log10_per_second": {"r²SCAN+rVV10": 2.8, "CCSD(T) on a cluster": 1.7, "HSE06-D3(BJ)": 3.9, "rev-vdW-DF2": 2.2, "RPBE": -3.5, "ωB97M-V on a cluster": 2.3}, "spread_in_decades": 2.2}, {"celsius": 600, "log10_per_second": {"r²SCAN+rVV10": 2.5, "CCSD(T) on a cluster": 1.6, "HSE06-D3(BJ)": 3.3, "rev-vdW-DF2": 2.0, "RPBE": -2.4, "ωB97M-V on a cluster": 2.1}, "spread_in_decades": 1.7}, {"celsius": 800, "log10_per_second": {"r²SCAN+rVV10": 2.3, "CCSD(T) on a cluster": 1.6, "HSE06-D3(BJ)": 3.0, "rev-vdW-DF2": 1.9, "RPBE": -1.6, "ωB97M-V on a cluster": 2.0}, "spread_in_decades": 1.4}, {"celsius": 1000, "log10_per_second": {"r²SCAN+rVV10": 2.2, "CCSD(T) on a cluster": 1.6, "HSE06-D3(BJ)": 2.8, "rev-vdW-DF2": 1.9, "RPBE": -1.1, "ωB97M-V on a cluster": 1.9}, "spread_in_decades": 1.2}]}, {"of": "From the adsorbed complex over the saddle. The molecule can desorb instead, so this doesn't rank gases by how readily they react.", "rates": [{"celsius": 400, "log10_per_second": {"r²SCAN+rVV10": 9.9, "CCSD(T) on a cluster": 8.5, "HSE06-D3(BJ)": 9.6, "rev-vdW-DF2": 9.2, "RPBE": null, "ωB97M-V on a cluster": 8.2}, "spread_in_decades": 1.7}, {"celsius": 600, "log10_per_second": {"r²SCAN+rVV10": 10.4, "CCSD(T) on a cluster": 9.4, "HSE06-D3(BJ)": 10.2, "rev-vdW-DF2": 9.9, "RPBE": null, "ωB97M-V on a cluster": 9.1}, "spread_in_decades": 1.3}, {"celsius": 800, "log10_per_second": {"r²SCAN+rVV10": 10.7, "CCSD(T) on a cluster": 9.9, "HSE06-D3(BJ)": 10.6, "rev-vdW-DF2": 10.3, "RPBE": null, "ωB97M-V on a cluster": 9.7}, "spread_in_decades": 1.0}, {"celsius": 1000, "log10_per_second": {"r²SCAN+rVV10": 11.0, "CCSD(T) on a cluster": 10.3, "HSE06-D3(BJ)": 10.8, "rev-vdW-DF2": 10.6, "RPBE": null, "ωB97M-V on a cluster": 10.1}, "spread_in_decades": 0.9}]}, {"of": "Backwards from the path's end over the saddle.", "rates": [{"celsius": 400, "log10_per_second": {"r²SCAN+rVV10": -2.0, "CCSD(T) on a cluster": -3.0, "HSE06-D3(BJ)": -1.8, "rev-vdW-DF2": -0.9, "RPBE": -0.5, "ωB97M-V on a cluster": -2.8}, "spread_in_decades": 2.1}, {"celsius": 600, "log10_per_second": {"r²SCAN+rVV10": 1.5, "CCSD(T) on a cluster": 0.6, "HSE06-D3(BJ)": 1.6, "rev-vdW-DF2": 2.3, "RPBE": 2.6, "ωB97M-V on a cluster": 0.8}, "spread_in_decades": 1.7}, {"celsius": 800, "log10_per_second": {"r²SCAN+rVV10": 3.6, "CCSD(T) on a cluster": 3.0, "HSE06-D3(BJ)": 3.7, "rev-vdW-DF2": 4.3, "RPBE": 4.6, "ωB97M-V on a cluster": 3.1}, "spread_in_decades": 1.3}, {"celsius": 1000, "log10_per_second": {"r²SCAN+rVV10": 5.1, "CCSD(T) on a cluster": 4.5, "HSE06-D3(BJ)": 5.2, "rev-vdW-DF2": 5.7, "RPBE": 5.9, "ωB97M-V on a cluster": 4.7}, "spread_in_decades": 1.2}]}]}, "notes": ["HSE06-D3(BJ)'s values, and those on a cluster that build on them, are less sure, since the program warned of the surface before the step and the saddle (dispersion reference change)."], "states": {"about": "All of these are r²SCAN+rVV10's, unless a key names another method. An atom's number is its place in the cell, and a bonded neighbour is any atom within about 1.3 times the sum of the covalent radii, which at a saddle can be a mere contact. Energies count from the surface before the step, with any arriving gas far away. An imaginary wavenumber is from DFT's curvature along a direction that the optimiser's model gave, so its size is a lower limit. Stiff vibrations are the harmonic ones above 1300 cm⁻¹, of the atoms around the reacting bonds alone. Bader's charges are left out where their basins were doubtful, and on a slab with covalent bonds between like atoms, where their signs can mislead. Löwdin's are on another scale, and are too positive by the electrons that their orbitals miss, as their mean shows. A slab's gap and edges are those of the whole thin slab at its k-points, surface states and underside included, so they aren't the material's own. Those points omit Γ, so they can overstate even the slab's gap, and serve only to compare states. Where a molecule has no bound empty level, its LUMO is a state of its box. The dipole is the whole cell's, and is positive where its positive end is on top.", "in_order": [{"state": "the surface before the step", "is": "a minimum", "bonded_neighbours_Å": {"Si11": "Si12 2.30, Si27 2.38, Si23 2.38", "Si12": "Si11 2.30, Si28 2.33, Si24 2.33"}, "loewdin_charges_e": {"Si11": -0.08, "Si12": 0.24, "mean of all atoms": 0.04}, "gap_eV": {"r²SCAN+rVV10": 1.18, "HSE06-D3(BJ)": 1.57}, "band_edges_from_the_vacuum_eV": {"r²SCAN+rVV10": {"highest_filled": -6.08, "lowest_empty": -4.9}, "HSE06-D3(BJ)": {"highest_filled": -6.34, "lowest_empty": -4.77}}, "dipole_e_Å": -1.12}, {"state": "the arriving gas", "is": "a molecule of SiH₂Cl₂", "lengths_Å": {"Si159–H162": 1.47}, "stiff_vibrations_per_cm": [2268, 2280], "bonded_neighbours_Å": {"Si159": "H162 1.47, H163 1.47, Cl160 2.04, Cl161 2.04", "H162": "Si159 1.47"}, "loewdin_charges_e": {"Si159": 0.97, "H162": -0.08, "mean of all atoms": 0.07}, "homo_lumo_gap_eV": {"r²SCAN+rVV10": 7.38, "HSE06-D3(BJ)": 8.03}}, {"state": "the adsorbed complex", "is": "a minimum off the path, the lowest that was found with the gas whole, which may lie at another site", "energy_eV": -0.65, "lengths_Å": {"Si159–H162": 1.47, "Cl161–Si12": 2.42, "Si159–Si11": 3.52}, "stiff_vibrations_per_cm": [2289, 2327], "bonded_neighbours_Å": {"Si11": "Si12 2.38, Si27 2.39, Si23 2.39", "Si12": "Si28 2.35, Si24 2.35, Si11 2.38, Cl161 2.42", "Si159": "H162 1.47, H163 1.47, Cl160 2.03, Cl161 2.14", "Cl161": "Si159 2.14, Si12 2.42", "H162": "Si159 1.47"}, "loewdin_charges_e": {"Si11": -0.2, "Si12": 0.27, "Si159": 0.93, "Cl161": -0.07, "H162": -0.05, "mean of all atoms": 0.04}, "gap_eV": {"r²SCAN+rVV10": 1.5, "HSE06-D3(BJ)": 1.91}, "dipole_e_Å": -0.75, "other_bonds_since_the_reactants": "Si12–Cl161 formed"}, {"state": "the path's start", "is": "a minimum", "energy_eV": -0.51, "lengths_Å": {"Si159–Si12": 3.6, "H162–Si11": 1.83, "Si159–H162": 1.56}}, {"state": "the saddle", "is": "a saddle", "energy_eV": -0.3, "lengths_Å": {"Si159–Si12": 2.82, "H162–Si11": 1.61, "Si159–H162": 1.7}, "angles_deg": {"H162–Si159–Si12": 81, "Si159–H162–Si11": 114}, "imaginary_wavenumber_per_cm": 86, "stiff_vibrations_per_cm": [1687, 2271], "bonded_neighbours_Å": {"Si11": "H162 1.61, Si27 2.35, Si23 2.35, Si12 2.37, Si159 2.78", "Si12": "Si11 2.37, Si24 2.38, Si28 2.38, Si159 2.82", "Si159": "H163 1.47, H162 1.70, Cl160 2.03, Cl161 2.08, Si11 2.78, Si12 2.82", "H162": "Si11 1.61, Si159 1.70"}, "loewdin_charges_e": {"Si11": 0.23, "Si12": -0.16, "Si159": 0.94, "H162": -0.05, "mean of all atoms": 0.04}, "gap_eV": {"r²SCAN+rVV10": 1.56, "HSE06-D3(BJ)": 1.98}, "dipole_e_Å": -1.08}, {"state": "the path's end", "is": "a minimum", "energy_eV": -2.33, "lengths_Å": {"Si159–Si12": 2.35, "H162–Si11": 1.49, "Si159–H162": 3.21}, "stiff_vibrations_per_cm": [2185, 2232], "bonded_neighbours_Å": {"Si11": "H162 1.49, Si23 2.34, Si27 2.35, Si12 2.42", "Si12": "Si159 2.35, Si24 2.37, Si28 2.38, Si11 2.42", "Si159": "H163 1.48, Cl160 2.04, Cl161 2.05, Si12 2.35", "H162": "Si11 1.49"}, "loewdin_charges_e": {"Si11": 0.16, "Si12": -0.02, "Si159": 0.81, "H162": -0.02, "mean of all atoms": 0.04}, "gap_eV": {"r²SCAN+rVV10": 1.85, "HSE06-D3(BJ)": 2.32}, "dipole_e_Å": -1.14}]}, "structures": {"about": "Positions in Å of the reacting groups and the atoms that hold them, with the vacuum along +z. The slab is periodic in its plane, so two bonded atoms may be printed a cell apart. The minima and saddles are r²SCAN+rVV10's.", "the path's start": "Si11 8.73 7.69 14.73; Si12 11.03 7.68 15.27; Si23 7.80 5.75 13.76; Si24 11.42 5.85 13.80; Si27 7.80 9.63 13.77; Si28 11.42 9.53 13.81; Si159 8.48 7.30 17.79; Cl160 9.39 8.94 18.53; Cl161 6.83 6.84 18.85; H162 7.93 7.68 16.38; H163 9.40 6.17 17.63", "the saddle": "Si11 8.61 7.70 14.73; Si12 10.93 7.68 15.20; Si23 7.78 5.73 13.75; Si24 11.42 5.82 13.80; Si27 7.80 9.66 13.74; Si28 11.43 9.55 13.82; Si159 9.22 7.37 17.42; Cl160 10.16 8.88 18.38; Cl161 7.51 7.13 18.57; H162 8.06 7.75 16.24; H163 9.77 6.00 17.38", "the path's end": "Si11 8.34 7.68 14.96; Si12 10.76 7.67 15.06; Si23 7.78 5.76 13.74; Si24 11.41 5.78 13.80; Si27 7.78 9.62 13.76; Si28 11.42 9.59 13.83; Si159 10.78 7.37 17.39; Cl160 12.57 7.07 18.32; Cl161 9.84 8.96 18.27; H162 7.77 7.65 16.33; H163 9.93 6.19 17.63"}, "run_times": ["relaxations with the learned potential PET-MAD and D3(BJ) (158 atoms): 107 s on 8 vCPUs (AMD EPYC).", "search for the step's paths with the learned potential PET-MAD and D3(BJ) (163 atoms): 8,783 s on 16 vCPUs (AMD EPYC).", "r²SCAN+rVV10 relaxation in our DFT code, with the learned potential PET-MAD choosing the steps, 4 runs (158 to 163 atoms): 74 to 104 s each on 16 vCPUs (AMD EPYC).", "r²SCAN+rVV10 single point in our DFT code, with a search for lower electronic states, 7 runs (158 to 163 atoms): 122 to 232 s each on 16 vCPUs (AMD EPYC).", "r²SCAN+rVV10 relaxation of a molecule in our DFT code, with the learned potential PET-MAD choosing the steps (5 atoms): 17 s on 8 vCPUs (AMD EPYC).", "r²SCAN+rVV10 single point of a molecule in our DFT code, with a search for lower electronic states (5 atoms): 21 s on 8 vCPUs (AMD EPYC).", "r²SCAN+rVV10 search for saddles and their ends in our DFT code, with the learned potential PET-MAD choosing the steps (163 atoms): 951 s on 16 vCPUs (AMD EPYC).", "rev-vdW-DF2 single point of a molecule in our DFT code, with a search for lower electronic states (5 atoms): 11 s on 8 vCPUs (AMD EPYC).", "RPBE single point of a molecule in our DFT code, with a search for lower electronic states (5 atoms): 7 s on 8 vCPUs (AMD EPYC).", "HSE06-D3(BJ) single point of a molecule in our DFT code, with a search for lower electronic states (5 atoms): 16 s on 8 vCPUs (AMD EPYC).", "rev-vdW-DF2 single point in our DFT code, with a search for lower electronic states (158 atoms): 73 s on 16 vCPUs (AMD EPYC).", "RPBE single point in our DFT code, with a search for lower electronic states (158 atoms): 59 s on 16 vCPUs (AMD EPYC).", "HSE06-D3(BJ) single point in our DFT code, with a search for lower electronic states (158 atoms): 27 s on one H200.", "rev-vdW-DF2 single points on 3 structures in our DFT code, with a search for lower electronic states (163 atoms): 353 s on 16 vCPUs (AMD EPYC).", "RPBE single points on 3 structures in our DFT code, with a search for lower electronic states (163 atoms): 337 s on 16 vCPUs (AMD EPYC).", "HSE06-D3(BJ) single points on 3 structures in our DFT code, with a search for lower electronic states (163 atoms): 68 s on one H200.", "r²SCAN+rVV10 force constants by finite differences in our DFT code, 4 runs (158 to 163 atoms): 429 to 1,322 s each on 16 vCPUs (AMD EPYC, Intel Xeon).", "r²SCAN+rVV10 force constants by finite differences in our DFT code (5 atoms): 58 s on 8 vCPUs (AMD EPYC).", "single points of a molecule or a capped cluster in HSE06-D3(BJ), ωB97M-V, r²SCAN+rVV10, in a triple-zeta basis, in our DFT code, 5 runs (5 to 26 atoms): 3 to 51 s each on 8 vCPUs (AMD EPYC, Intel Xeon).", "CCSD(T) of a molecule or a capped cluster in a triple-zeta basis, with MP2 in a quadruple-zeta one, in our DFT code, 4 runs (21 to 26 atoms): 105 to 307 s each on 32 vCPUs (AMD EPYC).", "CCSD(T) of a molecule or a capped cluster in a triple-zeta basis, with MP2 in a quadruple-zeta one, in our DFT code (5 atoms): 5 s on 8 vCPUs (AMD EPYC)."]}